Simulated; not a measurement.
{"formula": "ZnWN2", "space_group": "P6_3mc", "property": "surface energy and work function", "of": {"face": "(1 0 -1 0)", "termination": "ZnWN2, with ZnWN2 at 0.84 Å beneath it as cut"}, "method": {"name": "r²SCAN on a slab", "program": "dft", "known_error": "In our r²SCAN tests, work functions were 0.2 eV too low on average and up to 0.7 (37 faces of 16 crystals), and five elements' mean surface energies within 21% of measurement; compounds' are untested."}, "notes": ["The surface stress is rough: in our test on one face of a metal, it went from 0.8 to 1.9 N/m with the mesh and the thickness.", "The cut breaks 12.0 W–N (2.08 to 2.15 Å), 12.0 W–W (2.92 Å) and 6.0 Zn–N (2.13 Å) bonds per nm², for the two new faces together.", "The slab is bare and stoichiometric. A learned potential (PET-OMat) chose its cut and starting positions, from which r²SCAN relaxed it, with its middle held. A reconstruction may have been missed, and no other thickness was tried.", "The values leave out spin–orbit coupling."], "caution": "The crystal's structure or ground state is in some doubt; see the notes after the results.", "values": {"surface_energy_J_per_m2": 2.6, "work_function_eV": 4.74, "tensile_surface_stress_averaged_over_directions_N_per_m": 2.9, "outer_atoms_move_out_from_slab_middle_A": {"Zn": 0.7, "W": -0.13, "N": {"least": -0.14, "greatest": 0.01}}}, "structure": {"cell": {"a": 2.917, "c": 11.454}, "sites": [["Zn", "2b", "1/3", "2/3", 0], ["W", "2b", "1/3", "2/3", 0.23], ["N", "2b", "1/3", "2/3", 0.6132], ["N", "2b", "1/3", "2/3", 0.8362]], "relaxed_in": "r²SCAN", "starting_structure": "a guess, made by putting other elements into another crystal's structure, and relaxing or resizing it with learned potentials", "slab": {"atoms": 40, "thickness_A": 12.6, "surface_cell": {"a": 2.92, "b": 11.45, "gamma": 90.0}}}, "ground_state": {"method": "r²SCAN", "program": "dft", "energy_above_hull_meV_per_atom": 12, "magnetic_order": "none"}, "notes_on_the_results": {"notes": ["The remaining notes are on the crystal's structure and ground state.", "The ground state's bands, in r²SCAN, touch or overlap only slightly, and that functional can close a real gap."]}, "run_times": {"this_property": ["The learned potential PET-OMat, first guess at the structure, which DFT may not use (8 atoms): 15 s on 4 vCPUs (AMD EPYC).", "The learned potential PET-OMat, screening and relaxations of candidate slabs, 3 runs (at most 112 atoms): from 68 s (1 face) to 4.9 min (14 faces) on 16 vCPUs, summing to 8.3 min.", "r²SCAN relaxation in a fixed cell (8 atoms, 169 k-points, cell with vacuum, 4 steps): 15 s on 4 vCPUs (AMD EPYC).", "r²SCAN relaxation in a fixed cell, 2 runs (40 atoms, 52 k-points, cell with vacuum): 96 s (6 steps) and 1.9 min (7 steps) on 16 vCPUs (AMD EPYC).", "r²SCAN single point, 4 runs (8 atoms): from 17 s (361 k-points, cell with vacuum) to 2.1 min (2,565 k-points) on 4 vCPUs (AMD EPYC), summing to 3.8 min.", "r²SCAN single point, 2 runs (40 atoms, 95 k-points, cell with vacuum): 82 s to 1.7 min each on 16 vCPUs (AMD EPYC).", "Together these used 4.2 vCPU-hours.", "These runs were for 3 cuts of its faces together."]}}